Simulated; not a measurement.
{"material": "amorphous HfSiO₄ on monolayer MoS₂", "family": "amorphous insulators on monolayer channels", "design": {"channel": "MoS2", "host": "Hf", "guest": "Si", "share": 0.5, "nitrogen": 0}, "what": "one periodic stack of amorphous HfSiO₄ and monolayer MoS₂, with two interfaces", "formula": "Hf20Mo12H8O84S24Si20", "method": "A stack is periodic, with one perfect trigonal prismatic sheet of 12 formula units between the two faces of a film of the insulator. The film was melted and quenched alone by the learned potential PET-MAD, with every mass set to 25 u, and four hydrogens on each face, which extra anions balance (two H₂O in an oxide). Restraints kept it within 21 Å, the anions apart, and each hydrogen on an anion near its face. That potential, with D3's dispersion, laid the sheet on the film and set the stack's height. Then r²SCAN+rVV10 relaxed its atoms for up to about eight steps at Γ, and r²SCAN at one other k-point lined up the sheet and the film's middle by the potentials at their atoms. The insulator's edges are medians over 6 cells of the glass alone, which PET-MAD quenched and r²SCAN relaxed. They are from PBE0 with 1/ε∞ of exact exchange, in one snapshot of PET-MAD's zero-point and 300 K vibrations. The sheet is cut from the 2H crystal, as r²SCAN+rVV10 relaxes that. Its edges are the free sheet's in HSE06, each moved as spin–orbit coupling moves r²SCAN's. The code is our DFT code, but for the crystal, the spin–orbit shifts and the glass's ε∞, which are VASP's.", "check_against_measurements": {"summary": "This method failed its check, against 20 barriers for holes by photoemission on MoS₂ and WS₂ of one or more layers. A change of insulator was 1.31 eV off (root mean square), where 0.5 was allowed and predicting no change gives 1.28. The values were 1.0 eV off, and the worst, one each of TiO₂ and ZnO, 2.5 eV. Three changes of channel on silica were 0.95 eV off, against 0.57. Six conduction edges by internal photoemission were from 0.4 eV too low to 1.4 eV too high. These figures are from before hydrogen was tethered to the anions in the melt. The channel's gap, which the barrier for electrons subtracts, is unchecked, as are the density, the permittivity and the bonds.", "properties": {}}, "caveats": ["The barriers rest on the dipoles of the film's faces, which the potential and the assumed amount of hydrogen set, and the standard errors leave that out. The potential feels no long-range field, and nothing keeps a film unpolarised. So a stack's barriers are for the film's middle, between faces whose own can differ by 2 eV. An insulator that is grown on a sheet may meet it quite differently, and its screening of the sheet's gap isn't included.", "A stack has a gap if r²SCAN gives it over 0.3 eV at its one k-point. The others are averaged in, and the mean is unsound if they are the majority.", "By our own rule, a cell is partly crystallised if its cations' strongest Bragg peak is over half a perfect crystal's. Glassy ones have 0.15 to 0.4 of it, and some lie between.", "The hybrid's gaps of these glasses can miss those of real films by about 2 eV either way. Silica's is 9.9 eV against a measured 8.9 (Afanas'ev and Stesmans, 2000).", "The quick quench leaves defects in some films, such as molecules of water, or silicon with under four anions."], "against_photoemission": "This very pair wasn't compared. In the check's SiO₂ on monolayer MoS₂, the insulator's conduction edge over the channel's valence edge is 1.41 eV above one group's measured value. In the check's SiO₂ on multilayer MoS₂, the insulator's conduction edge over the channel's valence edge is 0.97 eV above one group's measured value. In the check's Hf₀.₆₄Al₀.₃₆O₁.₈₂ on multilayer MoS₂, the barrier for holes is 0.34 eV below one group's measured value. In the check's HfO₂ on multilayer MoS₂, the barrier for holes is 0.19 eV above the median of 2 series of measurements (whose values span 0.2 eV). This design may miss by another amount.", "this_stack": {"electron_barrier_ev": 2.463, "hole_barrier_ev": 3.009, "r2scan_gap_at_one_k_point_ev": 2.139}, "mean_of_all_stacks": {"electron_barrier_ev": 2.387, "hole_barrier_ev": 3.086, "percent_with_a_gap": 100.0}, "partly_crystallised": false, "strongest_bragg_peak_of_the_cations": 0.24, "closest_pair_across_without_hydrogen": {"atoms": "S–O", "angstrom": 3.02}, "hydrogens_on_no_anion": 0, "oxygens_with_two_or_more_hydrogens": 0, "silicons_with_under_four_anions": 0, "quench_ps": 14.1, "structure_from_learned_potential": {"lattice_angstrom": [[11.0, 0.0, 0.0], [-5.5, 9.526, 0.0], [0.0, 0.0, 27.647]], "sites_fractional": [["Mo", 0.1686, 0.6639, 0.0557], ["S", 0.834, 0.3309, 0.999], ["S", 0.8326, 0.3293, 0.1109], ["Mo", 0.3351, 0.9978, 0.0557], ["S", 0.001, 0.6632, 0.9998], ["S", 0.0009, 0.6641, 0.1117], ["Mo", 0.168, 0.165, 0.0557], ["S", 0.8345, 0.8313, 0.9993], ["S", 0.8344, 0.8317, 0.1117], ["Mo", 0.3347, 0.4972, 0.0551], ["S", 0.0015, 0.1642, 0.9993], ["S", 0.0012, 0.165, 0.1118], ["Mo", 0.5016, 0.8316, 0.0554], ["S", 0.1682, 0.4979, 0.999], ["S", 0.1693, 0.4973, 0.1113], ["Mo", 0.5003, 0.3306, 0.0556], ["S", 0.1686, 0.9984, 0.9998], ["S", 0.1678, 0.9981, 0.1117], ["Mo", 0.6676, 0.6642, 0.0554], ["S", 0.3344, 0.3306, 0.9992], ["S", 0.3343, 0.3314, 0.1117], ["Mo", 0.8346, 0.9981, 0.0555], ["S", 0.5015, 0.6648, 0.9992], ["S", 0.5008, 0.6649, 0.1111], ["Mo", 0.6667, 0.1635, 0.055], ["S", 0.3351, 0.8312, 0.9996], ["S", 0.3349, 0.8312, 0.1119], ["Mo", 0.8332, 0.4967, 0.0555], ["S", 0.5005, 0.1644, 0.9992], ["S", 0.5015, 0.1648, 0.1117], ["Mo", 0.0009, 0.831, 0.0556], ["S", 0.6669, 0.4971, 0.9993], ["S", 0.6671, 0.4976, 0.1118], ["Mo", 0.0014, 0.3308, 0.0553], ["S", 0.6681, 0.9975, 0.9991], ["S", 0.6681, 0.9986, 0.1114], ["Si", 0.5087, 0.5091, 0.7239], ["O", 0.2531, 0.8131, 0.8857], ["Hf", 0.0498, 0.8366, 0.563], ["O", 0.1968, 0.9094, 0.705], ["O", 0.9037, 0.1941, 0.7049], ["O", 0.2311, 0.1188, 0.502], ["O", 0.2404, 0.1799, 0.8162], ["O", 0.724, 0.0821, 0.6327], ["O", 0.3689, 0.5685, 0.6026], ["O", 0.7062, 0.2745, 0.7547], ["Si", 0.1737, 0.1912, 0.5385], ["Si", 0.8383, 0.5285, 0.8394], ["Hf", 0.6533, 0.2621, 0.4637], ["O", 0.5128, 0.3069, 0.4339], ["Si", 0.6585, 0.2422, 0.8127], ["O", 0.8109, 0.5444, 0.7828], ["Si", 0.4278, 0.9374, 0.4328], ["Hf", 0.431, 0.9371, 0.5367], ["Si", 0.8386, 0.8391, 0.4899], ["Si", 0.3329, 0.5753, 0.6579], ["O", 0.1407, 0.8577, 0.3122], ["Hf", 0.6848, 0.1331, 0.7003], ["Hf", 0.1842, 0.0559, 0.3245], ["O", 0.2891, 0.352, 0.5487], ["O", 0.4859, 0.7242, 0.3058], ["O", 0.4954, 0.0145, 0.3829], ["O", 0.318, 0.1563, 0.6526], ["O", 0.5129, 0.2425, 0.8195], ["Si", 0.0283, 0.7993, 0.6873], ["O", 0.0005, 0.4592, 0.1993], ["Si", 0.5928, 0.794, 0.6991], ["Hf", 0.7073, 0.9213, 0.5893], ["Hf", 0.7138, 0.2321, 0.5872], ["Hf", 0.9858, 0.497, 0.5277], ["O", 0.6929, 0.9981, 0.3177], ["O", 0.0083, 0.3213, 0.2763], ["O", 0.4233, 0.5304, 0.4015], ["O", 0.8298, 0.868, 0.5491], ["O", 0.2154, 0.3949, 0.3382], ["O", 0.4914, 0.4079, 0.2924], ["Si", 0.3115, 0.5114, 0.5477], ["O", 0.5168, 0.8402, 0.5722], ["O", 0.9343, 0.3448, 0.4727], ["Si", 0.8, 0.6971, 0.3428], ["Hf", 0.9776, 0.4606, 0.4101], ["O", 0.6266, 0.0844, 0.8243], ["Hf", 0.8857, 0.9983, 0.718], ["O", 0.7143, 0.1279, 0.4377], ["Hf", 0.0625, 0.7908, 0.4247], ["Hf", 0.5285, 0.6933, 0.447], ["O", 0.9588, 0.6358, 0.5639], ["O", 0.1401, 0.2808, 0.6343], ["O", 0.1701, 0.5276, 0.6685], ["O", 0.6994, 0.7013, 0.4731], ["O", 0.4231, 0.5948, 0.5067], ["O", 0.8802, 0.6519, 0.3021], ["O", 0.4819, 0.8535, 0.469], ["O", 0.0306, 0.1844, 0.5248], ["O", 0.2434, 0.5128, 0.2393], ["Hf", 0.7884, 0.4763, 0.7162], ["Hf", 0.1218, 0.0081, 0.7737], ["O", 0.2703, 0.128, 0.2619], ["O", 0.64, 0.2512, 0.3216], ["Hf", 0.6976, 0.1408, 0.3606], ["O", 0.7796, 0.3596, 0.8463], ["Si", 0.3394, 0.0627, 0.6933], ["O", 0.9361, 0.2751, 0.3657], ["Si", 0.0458, 0.2685, 0.3259], ["O", 0.9348, 0.3527, 0.5876], ["O", 0.9565, 0.0339, 0.7822], ["Hf", 0.2976, 0.175, 0.434], ["Si", 0.0844, 0.4737, 0.2494], ["Si", 0.2571, 0.4311, 0.3976], ["O", 0.5142, 0.1108, 0.5745], ["O", 0.451, 0.4114, 0.7716], ["O", 0.3408, 0.1381, 0.7451], ["O", 0.1742, 0.5271, 0.5396], ["O", 0.3548, 0.2127, 0.3589], ["O", 0.0165, 0.8434, 0.6336], ["O", 0.0832, 0.5962, 0.2815], ["O", 0.4819, 0.0606, 0.688], ["O", 0.045, 0.1234, 0.3245], ["O", 0.6095, 0.8191, 0.3897], ["O", 0.162, 0.9986, 0.4024], ["Si", 0.0406, 0.6912, 0.3136], ["Si", 0.1692, 0.1517, 0.6415], ["O", 0.2363, 0.8628, 0.5538], ["O", 0.014, 0.8182, 0.9016], ["O", 0.7487, 0.7923, 0.3149], ["O", 0.0389, 0.6396, 0.37], ["O", 0.7392, 0.0879, 0.5413], ["O", 0.0047, 0.6147, 0.8518], ["O", 0.082, 0.0833, 0.6911], ["Hf", 0.0097, 0.3444, 0.6513], ["O", 0.7553, 0.3647, 0.4031], ["O", 0.9954, 0.5994, 0.463], ["O", 0.8592, 0.9695, 0.4578], ["O", 0.6652, 0.9457, 0.7282], ["O", 0.1752, 0.5081, 0.415], ["O", 0.9451, 0.8423, 0.7269], ["Si", 0.6338, 0.8355, 0.3322], ["O", 0.5241, 0.5744, 0.2224], ["O", 0.773, 0.3262, 0.6627], ["O", 0.7424, 0.3531, 0.5277], ["Si", 0.1039, 0.7809, 0.8632], ["O", 0.7538, 0.5773, 0.8749], ["O", 0.4599, 0.0665, 0.4738], ["O", 0.2028, 0.2849, 0.4264], ["O", 0.6698, 0.5567, 0.3635], ["Hf", 0.868, 0.1382, 0.484], ["O", 0.6208, 0.4787, 0.6966], ["O", 0.9848, 0.8322, 0.4898], ["O", 0.2616, 0.8366, 0.432], ["O", 0.3771, 0.4777, 0.6899], ["O", 0.4383, 0.7375, 0.6772], ["O", 0.1334, 0.0829, 0.5868], ["O", 0.1274, 0.8697, 0.814], ["O", 0.968, 0.6324, 0.6922], ["O", 0.9053, 0.7814, 0.3864], ["O", 0.7178, 0.8407, 0.6582], ["Hf", 0.5666, 0.353, 0.3585], ["Hf", 0.404, 0.5388, 0.2785], ["Si", 0.391, 0.2535, 0.7912], ["O", 0.5891, 0.6775, 0.7362], ["H", 0.9071, 0.4437, 0.2034], ["H", 0.5648, 0.4444, 0.2682], ["H", 0.5334, 0.6334, 0.1954], ["H", 0.3574, 0.2131, 0.2564], ["H", 0.7046, 0.0706, 0.831], ["H", 0.065, 0.8946, 0.9239], ["H", 0.3363, 0.8709, 0.8671], ["H", 0.8128, 0.6619, 0.8931]]}, "structure_after_r2scan": {"lattice_angstrom": [[11.0, 0.0, 0.0], [-5.5, 9.526, 0.0], [0.0, 0.0, 27.647]], "sites_fractional": [["Mo", 0.1699, 0.6416, 0.0531], ["S", 0.8364, 0.3085, 0.9961], ["S", 0.835, 0.3071, 0.1088], ["Mo", 0.3366, 0.9748, 0.0531], ["S", 0.0033, 0.6416, 0.9964], ["S", 0.0028, 0.6421, 0.1091], ["Mo", 0.1696, 0.1423, 0.0532], ["S", 0.8356, 0.8082, 0.9966], ["S", 0.8363, 0.8083, 0.1095], ["Mo", 0.3361, 0.4747, 0.0527], ["S", 0.003, 0.1417, 0.9965], ["S", 0.0028, 0.1422, 0.1096], ["Mo", 0.5032, 0.8088, 0.053], ["S", 0.1696, 0.4752, 0.9963], ["S", 0.1703, 0.4747, 0.1092], ["Mo", 0.5027, 0.3081, 0.0529], ["S", 0.1702, 0.9761, 0.997], ["S", 0.1695, 0.9749, 0.1095], ["Mo", 0.6698, 0.6414, 0.0529], ["S", 0.3361, 0.3081, 0.9964], ["S", 0.3364, 0.3088, 0.1096], ["Mo", 0.8363, 0.9752, 0.053], ["S", 0.5032, 0.6419, 0.9964], ["S", 0.5028, 0.6418, 0.1089], ["Mo", 0.6692, 0.1415, 0.0525], ["S", 0.3369, 0.8083, 0.9968], ["S", 0.3364, 0.8082, 0.1097], ["Mo", 0.8361, 0.4748, 0.0527], ["S", 0.5024, 0.1414, 0.9962], ["S", 0.5032, 0.1416, 0.1094], ["Mo", 0.0026, 0.8082, 0.0528], ["S", 0.6693, 0.4746, 0.9964], ["S", 0.6697, 0.4747, 0.1095], ["Mo", 0.003, 0.3085, 0.0528], ["S", 0.6697, 0.9747, 0.9963], ["S", 0.6698, 0.9756, 0.1094], ["Si", 0.512, 0.5142, 0.7241], ["O", 0.2483, 0.8187, 0.8882], ["Hf", 0.0475, 0.8423, 0.5628], ["O", 0.1986, 0.9158, 0.7049], ["O", 0.9047, 0.1958, 0.7044], ["O", 0.2201, 0.1217, 0.5033], ["O", 0.2438, 0.1863, 0.8157], ["O", 0.7235, 0.0863, 0.6327], ["O", 0.3711, 0.5729, 0.6038], ["O", 0.7078, 0.2786, 0.755], ["Si", 0.1675, 0.1951, 0.5413], ["Si", 0.838, 0.5356, 0.8391], ["Hf", 0.6419, 0.2634, 0.4658], ["O", 0.5058, 0.3144, 0.437], ["Si", 0.6631, 0.2484, 0.8133], ["O", 0.8081, 0.5483, 0.7824], ["Si", 0.421, 0.9393, 0.4337], ["Hf", 0.4297, 0.9417, 0.5377], ["Si", 0.8409, 0.848, 0.4892], ["Si", 0.3342, 0.5802, 0.6591], ["O", 0.1402, 0.862, 0.3143], ["Hf", 0.6873, 0.1371, 0.7005], ["Hf", 0.18, 0.0598, 0.3274], ["O", 0.285, 0.3563, 0.55], ["O", 0.4743, 0.7317, 0.3077], ["O", 0.4936, 0.0253, 0.3856], ["O", 0.322, 0.1658, 0.6541], ["O", 0.5163, 0.2467, 0.8202], ["Si", 0.0294, 0.8034, 0.6873], ["O", 0.9986, 0.4604, 0.1981], ["Si", 0.5947, 0.7987, 0.6993], ["Hf", 0.7088, 0.9268, 0.5893], ["Hf", 0.7189, 0.2369, 0.5864], ["Hf", 0.9902, 0.5044, 0.5273], ["O", 0.6866, 0.006, 0.3191], ["O", 0.0033, 0.3258, 0.2768], ["O", 0.4212, 0.5318, 0.4014], ["O", 0.8322, 0.8734, 0.5487], ["O", 0.2114, 0.3973, 0.338], ["O", 0.4913, 0.4211, 0.2962], ["Si", 0.3135, 0.5177, 0.5489], ["O", 0.5181, 0.8467, 0.5735], ["O", 0.9549, 0.3551, 0.4727], ["Si", 0.7979, 0.7079, 0.3428], ["Hf", 0.9749, 0.4643, 0.4105], ["O", 0.6351, 0.0922, 0.8252], ["Hf", 0.8867, 0.0019, 0.7193], ["O", 0.7125, 0.1358, 0.4411], ["Hf", 0.0587, 0.7944, 0.4234], ["Hf", 0.5241, 0.6968, 0.4469], ["O", 0.9618, 0.6428, 0.5637], ["O", 0.1405, 0.287, 0.637], ["O", 0.1719, 0.534, 0.6696], ["O", 0.6995, 0.7131, 0.4718], ["O", 0.4257, 0.5973, 0.5075], ["O", 0.8766, 0.6651, 0.3008], ["O", 0.4757, 0.8558, 0.4702], ["O", 0.0216, 0.1857, 0.5309], ["O", 0.2388, 0.5183, 0.241], ["Hf", 0.7896, 0.4803, 0.7164], ["Hf", 0.1263, 0.0154, 0.7732], ["O", 0.2721, 0.1363, 0.2662], ["O", 0.6349, 0.2604, 0.325], ["Hf", 0.694, 0.149, 0.3627], ["O", 0.7835, 0.3678, 0.8464], ["Si", 0.3428, 0.0685, 0.6935], ["O", 0.9331, 0.2797, 0.3664], ["Si", 0.0417, 0.2724, 0.326], ["O", 0.9392, 0.3609, 0.588], ["O", 0.9593, 0.0381, 0.7829], ["Hf", 0.2912, 0.1841, 0.4357], ["Si", 0.0786, 0.4776, 0.2491], ["Si", 0.2536, 0.4377, 0.397], ["O", 0.519, 0.121, 0.5727], ["O", 0.4565, 0.4169, 0.772], ["O", 0.3477, 0.1435, 0.7457], ["O", 0.1806, 0.5405, 0.5405], ["O", 0.3489, 0.2214, 0.3616], ["O", 0.0154, 0.8466, 0.6338], ["O", 0.0726, 0.5994, 0.2803], ["O", 0.4843, 0.0647, 0.6871], ["O", 0.0401, 0.1264, 0.3254], ["O", 0.6022, 0.8273, 0.3909], ["O", 0.1631, 0.0052, 0.4044], ["Si", 0.0341, 0.696, 0.3132], ["Si", 0.1721, 0.1596, 0.6438], ["O", 0.2367, 0.8721, 0.5553], ["O", 0.0107, 0.8286, 0.8982], ["O", 0.7342, 0.7931, 0.3154], ["O", 0.0249, 0.6388, 0.3693], ["O", 0.7414, 0.0927, 0.5417], ["O", 0.0044, 0.6237, 0.8506], ["O", 0.0863, 0.089, 0.6936], ["Hf", 0.0101, 0.3524, 0.6524], ["O", 0.7503, 0.3655, 0.4067], ["O", 0.994, 0.6042, 0.4629], ["O", 0.8676, 0.982, 0.4578], ["O", 0.6662, 0.9501, 0.7285], ["O", 0.1769, 0.5224, 0.4115], ["O", 0.9463, 0.8462, 0.7268], ["Si", 0.6239, 0.8421, 0.3331], ["O", 0.5228, 0.5871, 0.2245], ["O", 0.7796, 0.3315, 0.6636], ["O", 0.7505, 0.3577, 0.5264], ["Si", 0.1041, 0.7893, 0.8625], ["O", 0.7505, 0.5824, 0.8738], ["O", 0.4497, 0.0664, 0.475], ["O", 0.1951, 0.2936, 0.4279], ["O", 0.6783, 0.5666, 0.3675], ["Hf", 0.872, 0.1483, 0.4841], ["O", 0.6226, 0.4825, 0.6962], ["O", 0.9835, 0.8349, 0.4889], ["O", 0.2563, 0.8353, 0.4302], ["O", 0.3786, 0.4825, 0.691], ["O", 0.4395, 0.7424, 0.6783], ["O", 0.1336, 0.0884, 0.5896], ["O", 0.1356, 0.8775, 0.8127], ["O", 0.971, 0.6368, 0.6931], ["O", 0.9101, 0.8009, 0.3839], ["O", 0.7186, 0.845, 0.6581], ["Hf", 0.562, 0.363, 0.3613], ["Hf", 0.4002, 0.5479, 0.2793], ["Si", 0.3955, 0.2589, 0.7916], ["O", 0.5931, 0.6827, 0.7361], ["H", 0.9186, 0.4735, 0.1991], ["H", 0.5648, 0.4561, 0.2719], ["H", 0.5277, 0.6311, 0.1939], ["H", 0.3627, 0.2164, 0.26], ["H", 0.7096, 0.0809, 0.8385], ["H", 0.0591, 0.9001, 0.9225], ["H", 0.3363, 0.8757, 0.8721], ["H", 0.8064, 0.667, 0.8924]]}, "definitions": "The barrier for holes is the channel's valence edge less the insulator's, and that for electrons is the insulator's conduction edge less the channel's. By our own rule, the glass's valence edge passes over one filled level for every 20 anions, which in oxides usually puts it 0.2 to 0.7 eV under the highest, and with nitrogen can put it further. Its conduction edge passes over up to as many empty levels that are spread over fewer than ten atoms.", "run_times": ["r²SCAN and HSE06 on the channel in our DFT code, 2 runs (3 to 12 atoms): 8 to 30 s each on 16 vCPUs (AMD EPYC, Intel Xeon).", "melt, quench and vibrations of the glass with PET-MAD, 6 runs (108 atoms): 848 to 2,033 s each on 4 vCPUs (AMD EPYC, Intel Xeon).", "r²SCAN relaxation of the glass in our DFT code, 6 runs (108 atoms): 125 to 521 s each on 16 vCPUs (AMD EPYC, Intel Xeon).", "levels of the glass in our DFT code, once with HSE06 and twice with dielectric-dependent PBE0, 6 runs (108 atoms): 339 to 556 s each on 16 vCPUs (AMD EPYC).", "melt and quench of the film with PET-MAD, 16 runs (132 atoms): 2,265 to 6,632 s each on 4 vCPUs (AMD EPYC).", "relaxation of the sheet on the film with PET-MAD and D3, 16 runs (168 atoms): 445 to 713 s each on 4 vCPUs (AMD EPYC).", "r²SCAN+rVV10 relaxation of the stack in our DFT code, 16 runs (168 atoms): 83 to 135 s each on 16 vCPUs (AMD EPYC, Intel Xeon)."]}